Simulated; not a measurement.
{"step": "SiBr2N(CH3)2* → N(CH3)2* + SiBr2*", "face": "tetragonal WSi₂(112)", "about": "Part of a network of reactions for the thermal atomic layer deposition of WSi2 on itself. The slab was cut from the crystal at rev-vdW-DF2's lattice (a = 3.226, c = 7.858 Å), and is 8.4 Å thick, with its lowest 57% of atoms held and Si outermost. In rev-vdW-DF2 it had the lowest surface energy of 19 endings of 9 low-index faces that aren't polar, each in its smallest cell, at chemical potentials midway between those of the film's equilibria with its two neighbouring solids. In rev-vdW-DF2's tests of this slab with Cl, CO and an adatom, a finer k-mesh than the energies' moved an energy of adsorption by up to 0.005 eV (0.3%), a wider cell (where the site was the same) by 0.04 eV (2.4%), and more held layers by 0.09 eV (5.5%), where the percentages are of those energies' mean size. Its outer atoms shift off their symmetric places, in patterns that lie within 0.02 eV a cell of one another. The film is taken to be this form of the crystal, though it may grow in another, or be amorphous.", "method": "Plane-wave PAW DFT in our DFT code. rev-vdW-DF2 made the structures and vibrations, from starts that learned potentials proposed, and r²SCAN+rVV10, optB88-vdW and RPBE are single points on those structures. optB88-vdW is close kin to rev-vdW-DF2, so their agreement shows little, and RPBE has no dispersion, so it binds large fragments too weakly. A star marks what is adsorbed. Each fragment is alone in its cell on a clean face, where a film that grows is crowded and rough. Energies are electronic, with no zero-point energy unless they say so. The slab is W24Si60, with its lowest 48 atoms held, in a cell of 1.24 nm² by 25 Å, with a dipole correction. Its k-mesh is 2×2 shifted for structures and 3×3 for energies, which are extrapolated from a Gaussian smearing of 0.2 eV. Each energy had a search for lower electronic states. rev-vdW-DF2's also tested for a magnet, and the other methods have spin only where it found one. Wavenumbers are with the slab held still, so by the reduced mass the stretch of a bond to one of its atoms is too low, by up to about half where that atom is much the lighter. Reactants and products are each at their lowest found, and apart, from runs that aren't among those timed here. Atoms count as bonded within 1.22 times the sum of their covalent radii plus 0.1 Å, and hollows of different stacking aren't told apart.", "search": "The learned potential PET-MAD began 18 scans and 40 guesses with the bonds half made, and refined the lowest, which it also tried at 24 other places. Another learned potential climbed from 32 copies of the lowest tops. DFT tried 3 of the lowest paths, and a lower one may exist. Moves between sites and conformers are taken to be faster than the step. One calculator jumped between all these structures, which is the likely cause of any warning on its trajectory's energy.", "known_errors": ["Against 15 barriers of small molecules on Ru, Rh, Ir and NiAl, derived from measurements (three are those of functionals that match molecular beams, one of them RPBE), the mean absolute error was 0.41 eV (46% of the mean size) in rev-vdW-DF2, 0.50 (55%) in r²SCAN+rVV10, 0.35 (39%) in optB88-vdW and 0.16 (18%) in RPBE. On average rev-vdW-DF2 put the 7 from the gas 0.56 eV (77%) too low, the 5 splittings on the surface 0.29 eV (31%) too low and the 3 recombinations 0.28 eV (22%) too high. In rev-vdW-DF2, 29 differences between them of over 0.2 eV (0.87 on average) were 58% off, and 86% had the right sign. So rev-vdW-DF2 missed our pass mark (0.2 eV and 25%, with differences under 50% off and 85% right in sign). RPBE met it. Trends between faces are barely tested. No measured case had a halogen, a precursor or a large ligand, or was on Mo or a silicide.", "A random 162 steps were searched again on PET-MAD alone, about three times as hard and from another seed. In rev-vdW-DF2 its top was over 0.1 eV lower (about 14% of a typical barrier) in 24, and that much higher in 11. Only 10 of the lower ones were converged saddles that lead to the products, and those were at most 0.5 eV lower.", "As a test of the program alone, VASP made r²SCAN+rVV10 single points on the same structures for 1099 steps of smaller fragments without spin. Its barriers differed from our DFT code's by a mean 0.004 eV (0.6% of their mean size), and by at most 0.03."], "outcome": "The top is a saddle that was converged on DFT's forces, with a negative curvature along its mode. DFT relaxations from its two sides gave the structures before and after it. Those could stop at 0.05 eV/Å, so either may be a shelf and no true minimum.", "top_above_the_reactants_eV": {"rev-vdW-DF2": 0.22, "r²SCAN+rVV10": 0.3, "optB88-vdW": 0.18, "RPBE": 0.11, "range": "0.19 eV, 94% of their mean size (0.12 eV without RPBE)"}, "reaction_energy_eV": {"rev-vdW-DF2": 0.11, "r²SCAN+rVV10": 0.12, "optB88-vdW": 0.06, "RPBE": -0.3, "range": "0.42 eV, 285% of their mean size (0.06 eV without RPBE)", "signs": "differ, but only by RPBE's"}, "rates": {"about": "By transition-state theory, at kT/h over the highest in free energy of the top and the two sides, with no tunnelling, diffusion or count of equivalent paths. Where two fragments meet, a constant is per site, and is to be multiplied by both coverages. The adsorbate's atoms vibrate harmonically on a rigid slab, with imaginary modes and those under 50 cm⁻¹ raised to that, which understates the entropy of what is loosely bound.", "°C": [200, 300, 400], "forward": {"rev-vdW-DF2_zero_point_change_to_the_top_eV": -0.05, "rev-vdW-DF2_prefactor_over_the_top_at_300_°C_per_s": "1.0e+13", "log10_rate_constant_per_s": {"rev-vdW-DF2": [11.1, 11.5, 11.7], "r²SCAN+rVV10": [10.2, 10.8, 11.1], "optB88-vdW": [11.6, 11.8, 12.1], "RPBE": [12.3, 12.5, 12.6], "range": [2.1, 1.7, 1.5], "range_without_RPBE": [1.4, 1.0, 1.0]}}, "backward": {"rev-vdW-DF2_zero_point_change_to_the_top_eV": 0.0, "rev-vdW-DF2_prefactor_over_the_top_at_300_°C_per_s": "2.0e+11", "log10_rate_constant_per_s": {"rev-vdW-DF2": [10.0, 10.3, 10.4], "r²SCAN+rVV10": [9.4, 9.7, 9.9], "optB88-vdW": [10.0, 10.2, 10.3], "RPBE": [7.0, 7.7, 8.2], "range": [3.0, 2.6, 2.2], "range_without_RPBE": [0.6, 0.6, 0.5]}}}, "in_rev-vdW-DF2": {"apart": {"SiBr2N(CH3)2*": "N to 1 Si; Si to 1 Si and 1 W", "SiBr2*": "Si to 1 Si and 1 W", "N(CH3)2*": "N to 1 Si"}, "along_the_path": {"before": {"eV_against_the_top_on_the_structures_mesh": -0.19, "parting_N5–Si10_Å": 1.96, "bonded": "N to 1 Si; Si to 2 Si and 1 W"}, "top": {"eV_against_the_top_on_the_structures_mesh": 0.0, "parting_N5–Si10_Å": 2.69, "bonded": "N to 1 Si; Si to 1 Si and 1 W"}, "after": {"eV_against_the_top_on_the_structures_mesh": 0.0, "parting_N5–Si10_Å": 3.0, "bonded": "N to 1 Si; Si to 1 Si and 1 W"}}, "at_the_top": {"bonds_to_the_slab_Å": {"N5–Si(s)": [1.8], "Si10–Si(s)": [2.36], "Si10–W(s)": [2.56]}, "own_bonds_Å": {"C1–N5": 1.47, "N5–C6": 1.47, "Si10–Br11": 2.28, "Si10–Br12": 2.27}, "bader_charge_e": -0.7, "bader_charges_e": {"C1": 0.31, "N5": -1.37, "C6": 0.31, "Si10": 1.26, "Br11": -0.63, "Br12": -0.64}, "work_function_eV": {"clean": 4.63, "with_it": 4.65}, "d_band_centre_of_the_bonded_atoms_when_clean_eV": -0.31, "largest_move_of_a_slab_atom_Å": 0.28, "wavenumbers_cm-1": "27i 31 57 72 84 90 111 145 159 185 221 225 266 278 368 397 413 531 902 1023 1065 1102 1119 1211 1382 1407 1412 1427 1429 1445 2879 2880 2967 2970 3009 3018", "structure_Å": "C1 0.00 0.00 2.48; H2 -0.28 -0.20 3.52; H3 0.78 0.79 2.45; H4 -0.89 0.38 1.95; N5 0.48 -1.24 1.86; C6 1.67 -1.72 2.59; H7 1.40 -1.93 3.63; H8 2.06 -2.64 2.14; H9 2.47 -0.95 2.58; Si10 -1.45 -3.04 1.37; Br11 -0.28 -4.49 2.68; Br12 -2.85 -1.88 2.73; Si(s) 0.67 -1.21 0.07; W(s) -1.20 -2.67 -1.15; Si(s) -2.85 -4.50 0.15"}}, "run_times": ["a search for a fragment's poses with the learned potential PET-MAD (96 atoms): 850 s on 16 vCPUs (Intel Xeon).", "a search for a step's saddles with the learned potential PET-MAD (96 atoms): 1,382 s on 16 vCPUs (AMD EPYC).", "rev-vdW-DF2 search for a saddle and its ends in our DFT code, with the learned potential PET-MAD choosing the steps, 2 runs (96 atoms): 439 to 512 s each on 16 vCPUs (AMD EPYC, Intel Xeon).", "rev-vdW-DF2 relaxation of a slab in our DFT code (84 atoms): 26 s on 16 vCPUs (AMD EPYC).", "rev-vdW-DF2 single point on a slab in our DFT code, with a search for lower electronic states, 3 runs (84 to 96 atoms): 16 to 507 s each on 16 vCPUs (AMD EPYC).", "r²SCAN+rVV10 single point on a slab in our DFT code, with a search for lower electronic states, 2 runs (84 to 96 atoms): 82 to 192 s each on 16 vCPUs (AMD EPYC, Intel Xeon).", "optB88-vdW single point on a slab in our DFT code, with a search for lower electronic states, 2 runs (84 to 96 atoms): 29 to 37 s each on 16 vCPUs (AMD EPYC).", "RPBE single point on a slab in our DFT code, with a search for lower electronic states, 2 runs (84 to 96 atoms): 19 to 67 s each on 16 vCPUs (AMD EPYC, Intel Xeon).", "searches for saddles and their ends with a learned potential, and not DFT (96 atoms): 20 s on one shared H100.", "rev-vdW-DF2 force constants of an adsorbate by finite differences in our DFT code, 2 runs (96 atoms): 603 to 1,732 s each on 16 vCPUs (AMD EPYC, Intel Xeon)."]}